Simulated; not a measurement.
{"formula": "Pd3ScS4", "space_group": "Pm-3n", "property": "band gap", "method": {"name": "HSE06, without phonons or spin–orbit coupling", "program": "dft", "known_error": "In our tests HSE06 closed several narrow gaps, of up to 0.3 eV, and an optical one of 0.75 eV. A zero can also be false where the real crystal has a lower symmetry."}, "notes": ["The calculation keeps the crystal's symmetry, so it could miss a gap that needs orbitals or charges to order, or atoms to pair."], "values": {"band_gap_eV": 0.0}, "structure": {"cell": {"a": 6.594}, "sites": [["Pd", "6c", 0.25, 0, 0.5], ["Sc", "2a", 0, 0, 0], ["S", "8e", 0.25, 0.25, 0.25]], "relaxed_in": "r²SCAN", "starting_structure": "a guess, made by putting other elements into another crystal's structure, and relaxing or resizing it with learned potentials"}, "ground_state": {"method": "r²SCAN", "program": "dft", "energy_above_hull_meV_per_atom": 113, "band_gap_eV": 0.0, "magnetic_order": "none"}, "run_times": {"this_property": ["HSE06 single point with band energies (16 atoms, 54 k-points, bands at 6 k-points): 30 s on 16 vCPUs (AMD EPYC).", "HSE06 single point (16 atoms, 54 k-points): 19 s on 16 vCPUs (AMD EPYC).", "Together these used 13 vCPU-minutes."]}}